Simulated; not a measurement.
{"formula": "Rh2Zn5Ga", "space_group": "Pbam", "property": "orbital make-up of the electronic states", "method": {"name": "r²SCAN, with Löwdin's projections of the states", "program": "our DFT code", "known_error": "In our tests on 61 crystals, our DFT code and VASP agreed within 0.05 eV on a centre and 1 point on a share nine times in ten, but another choice of orbitals often changes a share by 10 to 60% of itself, and typically moves a centre by 0.1 eV, or by 0.3 for an early metal's d and 0.7 for a metal's p."}, "notes": ["Our DFT code projects the states on free atoms' orbitals, made orthogonal by Löwdin's method, and our own script averages over energy, so counts and shares are approximate.", "A shell's centre is the mean energy of the middle 80% of its filled states, over all its element's atoms, and its marks are the means around their 10% and 90% points. Its count includes its share of the bonds, so a formally empty shell has one too.", "In our tests against measurement (in arXiv:1505.05245 and arXiv:2007.11150), r²SCAN put the d states of Zn and Cd 1.6 to 3.2 eV too high.", "Energies are from the Fermi level, and states are counted down to −12 eV, or −17 for Zn 3d, Ga 4s and Ga 4p. A shell may have gaps between its marks, so its centre is a mean and needn't be a level. Weight in a distant band can pull a mark far out, and the centre too.", "Densities of states are of both spins, and are converged to about 5%, except beside narrow peaks and in dips. Those at the Fermi level are averaged over about 0.1 eV, so beside a steep edge they take in its tail."], "caution": "Some of these results are doubtful; see the notes after them.", "values": {"filled_shells": {"Rh 4d": {"electrons_per_atom": 8.7, "centre_eV": -2.71, "lower_mark_eV": -5.0, "upper_mark_eV": -1.1}, "Zn 3d": {"electrons_per_atom": 10.0, "centre_eV": -7.83, "lower_mark_eV": -8.4, "upper_mark_eV": -7.2}, "Ga 4s": {"electrons_per_atom": 1.3, "centre_eV": -7.63, "lower_mark_eV": -10.2, "upper_mark_eV": -3.3}, "Ga 4p": {"electrons_per_atom": 2.9, "centre_eV": -4.4, "lower_mark_eV": -8.4, "upper_mark_eV": -0.8}}, "states_at_the_fermi_level_per_eV_per_atom": 0.37, "mean_states_per_eV_per_atom_in_ranges_from_the_fermi_level": {"−1.5 to 0 eV": 0.41, "−0.3 to 0 eV": 0.41, "0 to 0.3 eV": 0.31, "0 to 1.5 eV": 0.28}, "shares_at_the_fermi_level_percent": {"Rh 4d": 40, "Ga 4p": 14, "Ga 4s": 2, "Zn 3d": 2, "the rest": 42}, "states_at_the_fermi_level_per_eV_per_atom_of_its_element": {"Rh 4d": 0.59, "Zn 3d": 0.012, "Ga 4s": 0.062, "Ga 4p": 0.42}}, "structure": {"cell": {"a": 5.329, "b": 10.631, "c": 3.85}, "sites": [["Rh", "4g", 0.2103, 0.3907, 0], ["Zn", "2b", 0, 0, 0.5], ["Zn", "4g", 0.2119, 0.138, 0], ["Zn", "4h", 0.0386, 0.7533, 0.5], ["Ga", "2d", 0, 0.5, 0.5]], "relaxed_in": "r²SCAN", "starting_structure": "a calculated one from the Alexandria database"}, "ground_state": {"method": "r²SCAN", "program": "our DFT code", "energy_above_hull_meV_per_atom": 43, "magnetic_order": "none"}, "notes_on_the_results": {"notes": ["Within 1.5 eV of the Fermi level the density of states, per eV and atom and averaged over about 0.1 eV, is highest (0.67) at the lower end of that range. Within 1.5 eV of the Fermi level it is lowest (0.22) at the upper end of that range.", "The rest of the states lies in shells that aren't named, such as most elements' outer s, or in no orbital, as between the atoms. At the Fermi level it is so large that the named shells are a poor description. Most metals' empty p shells aren't projected on, so their neighbours' counts and shares take in part of that weight."]}, "run_times": {"this_property": ["Our DFT code, r²SCAN single point with density of states (16 atoms, 252 k-points, 1,547-point k-mesh for the density of states): 58 s on 16 vCPUs (Intel Xeon)."]}}